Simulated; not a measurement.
{"material": "amorphous Si₁O₀.₈N₀.₈ on monolayer WSe₂", "family": "amorphous insulators on monolayer channels", "design": {"channel": "WSe2", "host": "Si", "guest": null, "share": 0.2, "nitrogen": 0.5}, "what": "one periodic stack of amorphous Si₁O₀.₈N₀.₈ and monolayer WSe₂, with two interfaces", "formula": "W12H8N48O48Se24Si58", "method": "A stack is periodic, with one perfect trigonal prismatic sheet of 12 formula units between the two faces of a film of the insulator. The film was melted and quenched alone by the learned potential PET-MAD, with every mass set to 25 u, and four hydrogens on each face, which extra anions balance (two H₂O in an oxide). Restraints kept it within 21 Å, the anions apart, and each hydrogen on an anion near its face. That potential, with D3's dispersion, laid the sheet on the film and set the stack's height. Then r²SCAN+rVV10 relaxed its atoms for up to about eight steps at Γ, and r²SCAN at one other k-point lined up the sheet and the film's middle by the potentials at their atoms. The insulator's edges are medians over 5 cells of the glass alone, which PET-MAD quenched and r²SCAN relaxed. They are from PBE0 with 1/ε∞ of exact exchange, in one snapshot of PET-MAD's zero-point and 300 K vibrations. The sheet is cut from the 2H crystal, as r²SCAN+rVV10 relaxes that. Its edges are the free sheet's in HSE06, each moved as spin–orbit coupling moves r²SCAN's. The code is our DFT code, but for the crystal, the spin–orbit shifts and the glass's ε∞, which are VASP's.", "check_against_measurements": {"summary": "This method failed its check, against 20 barriers for holes by photoemission on MoS₂ and WS₂ of one or more layers. A change of insulator was 1.31 eV off (root mean square), where 0.5 was allowed and predicting no change gives 1.28. The values were 1.0 eV off, and the worst, one each of TiO₂ and ZnO, 2.5 eV. Three changes of channel on silica were 0.95 eV off, against 0.57. Six conduction edges by internal photoemission were from 0.4 eV too low to 1.4 eV too high. These figures are from before hydrogen was tethered to the anions in the melt. The channel's gap, which the barrier for electrons subtracts, is unchecked, as are the density, the permittivity and the bonds.", "properties": {}}, "caveats": ["The barriers rest on the dipoles of the film's faces, which the potential and the assumed amount of hydrogen set, and the standard errors leave that out. The potential feels no long-range field, and nothing keeps a film unpolarised. So a stack's barriers are for the film's middle, between faces whose own can differ by 2 eV. An insulator that is grown on a sheet may meet it quite differently, and its screening of the sheet's gap isn't included.", "A stack has a gap if r²SCAN gives it over 0.3 eV at its one k-point. The others are averaged in, and the mean is unsound if they are the majority.", "By our own rule, a cell is partly crystallised if its cations' strongest Bragg peak is over half a perfect crystal's. Glassy ones have 0.15 to 0.4 of it, and some lie between.", "The hybrid's gaps of these glasses can miss those of real films by about 2 eV either way. Silica's is 9.9 eV against a measured 8.9 (Afanas'ev and Stesmans, 2000).", "The quick quench leaves defects in some films, such as molecules of water, or silicon with under four anions."], "against_photoemission": "This very pair wasn't compared. In the check's SiO₂ on multilayer WSe₂, the insulator's conduction edge over the channel's valence edge is 0.41 eV below one group's measured value. Nitrogen moves the valence edge, and this design may miss by another amount.", "this_stack": {"electron_barrier_ev": 0.627, "hole_barrier_ev": 4.038, "r2scan_gap_at_one_k_point_ev": 1.761}, "mean_of_all_stacks": {"electron_barrier_ev": 1.85, "hole_barrier_ev": 2.815, "percent_with_a_gap": 50.0}, "partly_crystallised": false, "strongest_bragg_peak_of_the_cations": 0.158, "closest_pair_across_without_hydrogen": {"atoms": "Se–O", "angstrom": 3.0}, "hydrogens_on_no_anion": 0, "oxygens_with_two_or_more_hydrogens": 0, "silicons_with_under_four_anions": 3, "quench_ps": 13.8, "structure_from_learned_potential": {"lattice_angstrom": [[11.424, 0.0, 0.0], [-5.712, 9.894, 0.0], [0.0, 0.0, 26.831]], "sites_fractional": [["W", 0.1457, 0.6284, 0.0557], ["Se", 0.8122, 0.2969, 0.9944], ["Se", 0.8123, 0.2948, 0.1164], ["W", 0.312, 0.9628, 0.0552], ["Se", 0.9769, 0.6271, 0.9948], ["Se", 0.9789, 0.6293, 0.1176], ["W", 0.1454, 0.1292, 0.0559], ["Se", 0.8125, 0.7951, 0.9929], ["Se", 0.8118, 0.7963, 0.1174], ["W", 0.3125, 0.4626, 0.0558], ["Se", 0.9796, 0.1286, 0.9938], ["Se", 0.9775, 0.1276, 0.1174], ["W", 0.4789, 0.7957, 0.0549], ["Se", 0.1457, 0.4616, 0.9938], ["Se", 0.1455, 0.4622, 0.1178], ["W", 0.4788, 0.2964, 0.0557], ["Se", 0.145, 0.9625, 0.9936], ["Se", 0.1452, 0.9622, 0.1174], ["W", 0.6452, 0.6296, 0.0554], ["Se", 0.3122, 0.2958, 0.9937], ["Se", 0.3117, 0.296, 0.118], ["W", 0.8116, 0.9619, 0.0551], ["Se", 0.4786, 0.6286, 0.9932], ["Se", 0.479, 0.6303, 0.1176], ["W", 0.6442, 0.1281, 0.0551], ["Se", 0.3108, 0.7952, 0.9932], ["Se", 0.3126, 0.7958, 0.1168], ["W", 0.8107, 0.4627, 0.0561], ["Se", 0.4786, 0.1299, 0.9931], ["Se", 0.4786, 0.1291, 0.1171], ["W", 0.9781, 0.7959, 0.0555], ["Se", 0.6456, 0.4626, 0.9935], ["Se", 0.6446, 0.4633, 0.1179], ["W", 0.9801, 0.2951, 0.0557], ["Se", 0.6456, 0.9628, 0.9928], ["Se", 0.6449, 0.9623, 0.1169], ["N", 0.5591, 0.9276, 0.5563], ["Si", 0.0554, 0.9521, 0.495], ["N", 0.6181, 0.5927, 0.3146], ["N", 0.2583, 0.8226, 0.5265], ["Si", 0.1371, 0.7284, 0.6647], ["Si", 0.1818, 0.7957, 0.3639], ["N", 0.0462, 0.2761, 0.8018], ["Si", 0.6369, 0.1599, 0.8042], ["O", 0.9746, 0.3759, 0.6258], ["O", 0.7844, 0.1225, 0.227], ["N", 0.4269, 0.7157, 0.4981], ["Si", 0.6439, 0.9564, 0.778], ["O", 0.25, 0.883, 0.6744], ["O", 0.0036, 0.987, 0.3728], ["O", 0.6774, 0.7827, 0.5274], ["Si", 0.913, 0.2743, 0.4101], ["O", 0.2608, 0.9825, 0.8592], ["O", 0.7934, 0.2344, 0.8261], ["O", 0.851, 0.5613, 0.4296], ["N", 0.6376, 0.0836, 0.7449], ["N", 0.1663, 0.3781, 0.3274], ["O", 0.0265, 0.2177, 0.5626], ["Si", 0.1256, 0.4907, 0.6113], ["Si", 0.7004, 0.4985, 0.3024], ["N", 0.4488, 0.9899, 0.4729], ["Si", 0.0338, 0.1044, 0.4142], ["O", 0.7811, 0.7504, 0.7922], ["N", 0.5027, 0.1886, 0.8225], ["N", 0.4367, 0.6316, 0.68], ["Si", 0.6263, 0.974, 0.6162], ["Si", 0.4268, 0.6154, 0.4489], ["Si", 0.933, 0.157, 0.7596], ["O", 0.916, 0.0538, 0.2883], ["O", 0.314, 0.9498, 0.2166], ["N", 0.0884, 0.7217, 0.8152], ["N", 0.2609, 0.9111, 0.41], ["Si", 0.9965, 0.6965, 0.2834], ["Si", 0.3344, 0.0924, 0.8154], ["N", 0.2346, 0.1118, 0.6911], ["Si", 0.8135, 0.8308, 0.6394], ["Si", 0.9553, 0.7438, 0.577], ["N", 0.0097, 0.9295, 0.8404], ["Si", 0.5967, 0.7138, 0.3405], ["O", 0.2479, 0.6849, 0.3748], ["Si", 0.8563, 0.2756, 0.6647], ["O", 0.0829, 0.8652, 0.2779], ["O", 0.2568, 0.6431, 0.7589], ["Si", 0.5227, 0.6526, 0.5313], ["N", 0.5513, 0.8029, 0.7458], ["N", 0.9797, 0.971, 0.6468], ["Si", 0.8297, 0.7157, 0.7357], ["Si", 0.6063, 0.7657, 0.6882], ["Si", 0.1905, 0.2941, 0.5722], ["O", 0.1336, 0.5416, 0.5537], ["Si", 0.8829, 0.0089, 0.3452], ["N", 0.9778, 0.8651, 0.7372], ["N", 0.573, 0.4829, 0.8117], ["O", 0.4623, 0.2947, 0.738], ["O", 0.9155, 0.2155, 0.7067], ["N", 0.8083, 0.5705, 0.7542], ["O", 0.3611, 0.4279, 0.2591], ["O", 0.8138, 0.7244, 0.5982], ["O", 0.5883, 0.9961, 0.8274], ["Si", 0.395, 0.7984, 0.3376], ["N", 0.2258, 0.1758, 0.5875], ["N", 0.7249, 0.8757, 0.3562], ["Si", 0.6774, 0.9231, 0.5163], ["N", 0.8234, 0.5753, 0.8634], ["Si", 0.1698, 0.3447, 0.4643], ["Si", 0.2528, 0.3688, 0.3733], ["O", 0.7554, 0.236, 0.4048], ["O", 0.9933, 0.8162, 0.4595], ["O", 0.5106, 0.1605, 0.3869], ["O", 0.6449, 0.1686, 0.3084], ["N", 0.0198, 0.4886, 0.8756], ["Si", 0.9005, 0.5205, 0.3777], ["N", 0.5055, 0.9168, 0.3788], ["Si", 0.9515, 0.1554, 0.5103], ["Si", 0.9174, 0.9216, 0.7889], ["N", 0.2303, 0.4253, 0.6135], ["O", 0.4686, 0.1187, 0.6824], ["Si", 0.3447, 0.287, 0.704], ["N", 0.7484, 0.4234, 0.3477], ["Si", 0.1095, 0.8542, 0.8518], ["O", 0.8048, 0.0617, 0.5338], ["N", 0.9952, 0.0532, 0.4761], ["O", 0.7075, 0.3086, 0.2262], ["O", 0.2184, 0.0304, 0.4869], ["O", 0.8166, 0.3777, 0.6918], ["N", 0.0139, 0.6759, 0.3476], ["Si", 0.2775, 0.9319, 0.4755], ["O", 0.2442, 0.3623, 0.5163], ["N", 0.9634, 0.2459, 0.8925], ["Si", 0.4245, 0.8623, 0.5162], ["O", 0.4883, 0.5872, 0.5861], ["N", 0.9951, 0.4422, 0.3896], ["O", 0.0642, 0.758, 0.9018], ["Si", 0.9826, 0.6148, 0.866], ["Si", 0.0911, 0.0348, 0.5987], ["N", 0.1881, 0.2483, 0.4187], ["N", 0.6882, 0.8719, 0.6366], ["Si", 0.1476, 0.5594, 0.4141], ["Si", 0.17, 0.241, 0.7837], ["Si", 0.661, 0.2476, 0.3611], ["O", 0.5539, 0.3713, 0.283], ["O", 0.4011, 0.3955, 0.3573], ["Si", 0.197, 0.3572, 0.2697], ["N", 0.9952, 0.2901, 0.4694], ["Si", 0.1269, 0.6582, 0.5236], ["N", 0.8364, 0.595, 0.2652], ["N", 0.0468, 0.1014, 0.7516], ["Si", 0.3178, 0.0263, 0.7042], ["N", 0.0869, 0.2667, 0.2278], ["O", 0.4934, 0.5466, 0.4849], ["N", 0.0304, 0.9089, 0.5561], ["Si", 0.2151, 0.8521, 0.2591], ["Si", 0.3924, 0.5081, 0.6348], ["Si", 0.4434, 0.0065, 0.409], ["N", 0.8115, 0.9951, 0.7802], ["O", 0.9004, 0.2896, 0.2882], ["Si", 0.0952, 0.622, 0.7711], ["O", 0.0324, 0.7272, 0.6244], ["Si", 0.9364, 0.1845, 0.2555], ["N", 0.7111, 0.1401, 0.6401], ["O", 0.2639, 0.3429, 0.7384], ["N", 0.1028, 0.6337, 0.4599], ["O", 0.4154, 0.3898, 0.6572], ["O", 0.6869, 0.3242, 0.7728], ["N", 0.2957, 0.8575, 0.3135], ["Si", 0.7387, 0.5828, 0.816], ["Si", 0.5505, 0.3398, 0.7898], ["N", 0.4699, 0.725, 0.3068], ["O", 0.5066, 0.9264, 0.6586], ["N", 0.2581, 0.4956, 0.4283], ["Si", 0.959, 0.3412, 0.8391], ["N", 0.9717, 0.4591, 0.7803], ["Si", 0.9639, 0.6622, 0.4679], ["Si", 0.3929, 0.6813, 0.7325], ["N", 0.528, 0.6989, 0.4008], ["N", 0.968, 0.6472, 0.5313], ["Si", 0.5845, 0.0784, 0.6865], ["O", 0.3048, 0.0006, 0.7639], ["O", 0.6754, 0.9445, 0.4562], ["N", 0.9172, 0.1389, 0.3866], ["O", 0.2629, 0.1905, 0.8134], ["O", 0.0656, 0.6624, 0.7159], ["N", 0.7346, 0.7303, 0.6906], ["Si", 0.6196, 0.8749, 0.4031], ["O", 0.1919, 0.6308, 0.6433], ["Si", 0.0633, 0.0126, 0.7046], ["Si", 0.4683, 0.4426, 0.3019], ["O", 0.1119, 0.6888, 0.2468], ["Si", 0.7513, 0.2227, 0.2618], ["Si", 0.8334, 0.4381, 0.7485], ["H", 0.7436, 0.3187, 0.1927], ["H", 0.8188, 0.5889, 0.2279], ["H", 0.4488, 0.6956, 0.2708], ["H", 0.3946, 0.0298, 0.2274], ["H", 0.9307, 0.1489, 0.882], ["H", 0.8934, 0.2376, 0.9178], ["H", 0.0518, 0.478, 0.9095], ["H", 0.037, 0.0086, 0.8638]]}, "structure_after_r2scan": {"lattice_angstrom": [[11.424, 0.0, 0.0], [-5.712, 9.894, 0.0], [0.0, 0.0, 26.831]], "sites_fractional": [["W", 0.1135, 0.5994, 0.0568], ["Se", 0.7806, 0.2672, 0.9948], ["Se", 0.7808, 0.2663, 0.1175], ["W", 0.2802, 0.933, 0.0566], ["Se", 0.9459, 0.5993, 0.995], ["Se", 0.9467, 0.5997, 0.1192], ["W", 0.1143, 0.1, 0.0576], ["Se", 0.781, 0.7667, 0.9943], ["Se", 0.7804, 0.7661, 0.1192], ["W", 0.2809, 0.4332, 0.0571], ["Se", 0.9475, 0.0983, 0.9952], ["Se", 0.9466, 0.0991, 0.1193], ["W", 0.4471, 0.7665, 0.0564], ["Se", 0.1151, 0.4332, 0.995], ["Se", 0.1143, 0.4337, 0.1193], ["W", 0.4477, 0.2678, 0.0564], ["Se", 0.1138, 0.9344, 0.9949], ["Se", 0.1143, 0.9328, 0.1194], ["W", 0.6142, 0.5998, 0.0566], ["Se", 0.2797, 0.2662, 0.9945], ["Se", 0.2817, 0.267, 0.1194], ["W", 0.7798, 0.9325, 0.0571], ["Se", 0.4472, 0.5993, 0.9944], ["Se", 0.4478, 0.6006, 0.119], ["W", 0.6133, 0.0986, 0.0562], ["Se", 0.2798, 0.7661, 0.9941], ["Se", 0.2803, 0.7655, 0.1184], ["W", 0.7794, 0.4339, 0.0567], ["Se", 0.4468, 0.0999, 0.9941], ["Se", 0.4483, 0.1015, 0.1179], ["W", 0.9474, 0.767, 0.0569], ["Se", 0.614, 0.4339, 0.9937], ["Se", 0.6133, 0.4336, 0.1192], ["W", 0.9488, 0.2666, 0.0568], ["Se", 0.6142, 0.9326, 0.994], ["Se", 0.6126, 0.9326, 0.119], ["N", 0.5674, 0.935, 0.5556], ["Si", 0.0649, 0.9602, 0.4961], ["N", 0.6225, 0.5971, 0.3142], ["N", 0.2653, 0.8294, 0.5255], ["Si", 0.1444, 0.7356, 0.6649], ["Si", 0.1894, 0.8037, 0.3635], ["N", 0.0558, 0.284, 0.8022], ["Si", 0.6439, 0.1656, 0.8037], ["O", 0.9831, 0.384, 0.6268], ["O", 0.7898, 0.1279, 0.228], ["N", 0.4349, 0.7232, 0.4979], ["Si", 0.651, 0.9626, 0.7775], ["O", 0.2564, 0.8912, 0.6728], ["O", 0.0098, 0.9925, 0.3733], ["O", 0.6845, 0.7885, 0.5269], ["Si", 0.9198, 0.2807, 0.4092], ["O", 0.266, 0.986, 0.8586], ["O", 0.8037, 0.2362, 0.8229], ["O", 0.8576, 0.5697, 0.4293], ["N", 0.6416, 0.088, 0.7439], ["N", 0.1761, 0.39, 0.327], ["O", 0.034, 0.2315, 0.5621], ["Si", 0.1331, 0.4986, 0.6116], ["Si", 0.707, 0.5049, 0.3015], ["N", 0.4561, 0.997, 0.4724], ["Si", 0.0407, 0.1104, 0.4145], ["O", 0.7848, 0.7547, 0.7916], ["N", 0.5083, 0.1921, 0.8215], ["N", 0.4441, 0.6385, 0.6794], ["Si", 0.6345, 0.9816, 0.6161], ["Si", 0.4329, 0.6224, 0.4488], ["Si", 0.9404, 0.1645, 0.7607], ["O", 0.9205, 0.0535, 0.2882], ["O", 0.3219, 0.9398, 0.2141], ["N", 0.0933, 0.727, 0.8154], ["N", 0.2697, 0.9192, 0.4093], ["Si", 0.0046, 0.7041, 0.2831], ["Si", 0.3397, 0.096, 0.8151], ["N", 0.2401, 0.1186, 0.6891], ["Si", 0.8207, 0.8377, 0.6388], ["Si", 0.9625, 0.7502, 0.5773], ["N", 0.0148, 0.9344, 0.8405], ["Si", 0.6015, 0.7189, 0.3399], ["O", 0.255, 0.692, 0.3751], ["Si", 0.8633, 0.2821, 0.6653], ["O", 0.0937, 0.8725, 0.277], ["O", 0.2636, 0.6503, 0.7591], ["Si", 0.5298, 0.659, 0.531], ["N", 0.5586, 0.809, 0.745], ["N", 0.9869, 0.9775, 0.6465], ["Si", 0.8352, 0.7206, 0.7356], ["Si", 0.6136, 0.7722, 0.6878], ["Si", 0.1975, 0.3024, 0.5717], ["O", 0.1394, 0.5486, 0.5536], ["Si", 0.8889, 0.0133, 0.3454], ["N", 0.9828, 0.8711, 0.7371], ["N", 0.5761, 0.4864, 0.811], ["O", 0.47, 0.2989, 0.7369], ["O", 0.9224, 0.221, 0.707], ["N", 0.8129, 0.5751, 0.7537], ["O", 0.366, 0.4306, 0.2589], ["O", 0.8209, 0.7328, 0.5968], ["O", 0.595, 0.002, 0.8267], ["Si", 0.4031, 0.8061, 0.3371], ["N", 0.2319, 0.1831, 0.5844], ["N", 0.7313, 0.8798, 0.3566], ["Si", 0.6851, 0.9291, 0.5162], ["N", 0.8266, 0.5779, 0.8624], ["Si", 0.1766, 0.3516, 0.4638], ["Si", 0.26, 0.3752, 0.3725], ["O", 0.7622, 0.2425, 0.4044], ["O", 0.0011, 0.824, 0.4602], ["O", 0.5179, 0.1688, 0.3866], ["O", 0.6526, 0.1756, 0.3086], ["N", 0.023, 0.4932, 0.8757], ["Si", 0.9075, 0.5287, 0.3775], ["N", 0.5129, 0.924, 0.3787], ["Si", 0.9594, 0.1637, 0.5105], ["Si", 0.922, 0.9259, 0.7892], ["N", 0.2385, 0.434, 0.6129], ["O", 0.4751, 0.1257, 0.6804], ["Si", 0.3525, 0.2939, 0.7037], ["N", 0.7564, 0.4307, 0.347], ["Si", 0.1137, 0.8582, 0.8525], ["O", 0.8138, 0.0661, 0.534], ["N", 0.0044, 0.0613, 0.4768], ["O", 0.7288, 0.3284, 0.2298], ["O", 0.2267, 0.0389, 0.4857], ["O", 0.8208, 0.3824, 0.6918], ["N", 0.0215, 0.684, 0.3477], ["Si", 0.2851, 0.9396, 0.4749], ["O", 0.2518, 0.37, 0.5154], ["N", 0.9729, 0.2536, 0.8929], ["Si", 0.432, 0.8706, 0.5161], ["O", 0.4969, 0.5932, 0.5855], ["N", 0.0013, 0.4493, 0.3896], ["O", 0.0674, 0.7613, 0.9023], ["Si", 0.9856, 0.6194, 0.8665], ["Si", 0.1042, 0.0415, 0.6002], ["N", 0.1942, 0.2554, 0.4179], ["N", 0.6952, 0.8786, 0.6357], ["Si", 0.1538, 0.566, 0.414], ["Si", 0.1781, 0.2481, 0.7836], ["Si", 0.6683, 0.2552, 0.3608], ["O", 0.5604, 0.3764, 0.283], ["O", 0.4067, 0.3976, 0.3568], ["Si", 0.2024, 0.3619, 0.2694], ["N", 0.0019, 0.2952, 0.4682], ["Si", 0.1328, 0.6652, 0.5236], ["N", 0.8433, 0.6073, 0.2655], ["N", 0.0549, 0.1092, 0.7515], ["Si", 0.3247, 0.0344, 0.703], ["N", 0.0923, 0.2667, 0.2287], ["O", 0.501, 0.5541, 0.4841], ["N", 0.0444, 0.916, 0.557], ["Si", 0.2238, 0.8554, 0.2581], ["Si", 0.4002, 0.515, 0.6347], ["Si", 0.4519, 0.0149, 0.4087], ["N", 0.8184, 0.001, 0.7795], ["O", 0.9083, 0.2896, 0.2906], ["Si", 0.1009, 0.6284, 0.7714], ["O", 0.0375, 0.731, 0.6245], ["Si", 0.9413, 0.1852, 0.2558], ["N", 0.719, 0.1474, 0.6395], ["O", 0.2724, 0.3501, 0.738], ["N", 0.1086, 0.6404, 0.4596], ["O", 0.4223, 0.3953, 0.6563], ["O", 0.6941, 0.33, 0.7736], ["N", 0.3029, 0.8638, 0.3135], ["Si", 0.7414, 0.5862, 0.8158], ["Si", 0.5557, 0.344, 0.7896], ["N", 0.475, 0.7298, 0.3062], ["O", 0.513, 0.9332, 0.6574], ["N", 0.2643, 0.5026, 0.428], ["Si", 0.9666, 0.346, 0.84], ["N", 0.9792, 0.4652, 0.7794], ["Si", 0.9698, 0.6692, 0.468], ["Si", 0.3995, 0.6864, 0.7327], ["N", 0.5317, 0.705, 0.4001], ["N", 0.9738, 0.6533, 0.5311], ["Si", 0.5905, 0.0852, 0.6857], ["O", 0.3101, 0.0074, 0.7625], ["O", 0.6827, 0.9504, 0.456], ["N", 0.9241, 0.1445, 0.3863], ["O", 0.2715, 0.1969, 0.8127], ["O", 0.0732, 0.6714, 0.716], ["N", 0.7417, 0.7364, 0.6896], ["Si", 0.6261, 0.881, 0.4029], ["O", 0.2007, 0.6398, 0.6428], ["Si", 0.0689, 0.0184, 0.705], ["Si", 0.4739, 0.4469, 0.3014], ["O", 0.1188, 0.6914, 0.2483], ["Si", 0.7616, 0.2305, 0.2627], ["Si", 0.84, 0.444, 0.7486], ["H", 0.7572, 0.3374, 0.1951], ["H", 0.8258, 0.6095, 0.2283], ["H", 0.4641, 0.7153, 0.2688], ["H", 0.386, 0.0352, 0.2136], ["H", 0.9395, 0.1553, 0.8846], ["H", 0.9107, 0.251, 0.9204], ["H", 0.0588, 0.4859, 0.9094], ["H", 0.0391, 0.0115, 0.8648]]}, "definitions": "The barrier for holes is the channel's valence edge less the insulator's, and that for electrons is the insulator's conduction edge less the channel's. By our own rule, the glass's valence edge passes over one filled level for every 20 anions, which in oxides usually puts it 0.2 to 0.7 eV under the highest, and with nitrogen can put it further. Its conduction edge passes over up to as many empty levels that are spread over fewer than ten atoms.", "run_times": ["r²SCAN and HSE06 on the channel in our DFT code, 2 runs (3 to 12 atoms): 24 to 45 s each on 16 vCPUs (AMD EPYC, Intel Xeon).", "melt, quench and vibrations of the glass with PET-MAD, 6 runs (125 atoms): 1,807 to 3,124 s each on 4 vCPUs (AMD EPYC).", "r²SCAN relaxation of the glass in our DFT code, 5 runs (125 atoms): 89 to 434 s each on 16 vCPUs (AMD EPYC).", "levels of the glass in our DFT code, once with HSE06 and twice with dielectric-dependent PBE0, 5 runs (125 atoms): 281 to 481 s each on 16 vCPUs (AMD EPYC, Intel Xeon).", "r²SCAN relaxation of the glass in our DFT code, with no result: 279 s on 16 vCPUs (AMD EPYC).", "melt and quench of the film with PET-MAD, 16 runs (162 atoms): 1,185 to 2,936 s each on 4 vCPUs (AMD EPYC, Intel Xeon).", "relaxation of the sheet on the film with PET-MAD and D3, 16 runs (198 atoms): 242 to 964 s each on 4 vCPUs (AMD EPYC, Intel Xeon).", "r²SCAN+rVV10 relaxation of the stack in our DFT code, 16 runs (198 atoms): 96 to 207 s each on 16 vCPUs (AMD EPYC, Intel Xeon)."]}